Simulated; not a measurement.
{"formula": "ZnGeO3", "space_group": "R3c", "property": "doping limits", "method": {"name": "r²SCAN supercells of the charged native defects, at one k-point, corrected for their size, and set against HSE06's band edges", "program": "VASP 6.6.1, with our DFT code for the band edges and the permittivity, and pydefect 0.10.1 for the correction", "known_error": "Where two crystals' limits differed by 0.75 eV or more, the one with the lower value had reached the higher measured carrier density in 26 of 26 p-type pairs, mostly against three oxides, and 36 of 47 n-type ones, and in wide gaps the limits can be too hopeful by 0.7 eV or more."}, "notes": ["The limits are from vacancies of Zn, Ge and O; interstitial Zn, Ge and O; the antisites O on Zn, O on Ge, Zn on O, Ge on O, Ge on Zn and Zn on Ge. Net charges are in brackets, with any spin. With its electrons paired, each is taken at its usual charges, or, if it has none, at growing charges of both signs, up to one that is too great for it, and beyond 4 only as far as its ions' full charges lead. Unpaired electrons are tried where one of those states has a level for them. A listed state needn't be the defect's stable one anywhere in the gap, and at a high charge may include carriers that the host traps beside it. The supercell has 80 atoms, and its images lie 10.0 Å apart. There, at one mean-value k-point, away from Γ, VASP relaxed 72 defect structures with PBEsol, and then, with r²SCAN, each defect's best at each charge that it held. A relaxation stops, often at its first step in the second functional, once it is predicted to gain under 4 meV more in the first or 8 meV in the second, and that gain is counted. One that runs out of steps may have up to 50 meV left. The size correction (after Kumagai and Oba) uses a static permittivity of 14 to 26 by axis.", "A limit is the Fermi level at which the first of these native defects costs nothing, and says nothing of whether a dopant dissolves or is shallow.", "The remaining notes are on the crystal's structure and ground state.", "The gap of an oxide of Zn, Cd, In or tetravalent Sn in r²SCAN is often half the real one."], "caution": "Some of these results are doubtful; see the notes after them.", "values": {"host_band_gap_eV": 3.68, "p_type_limit_above_valence_band_eV": 1.8, "n_type_limit_below_conduction_band_eV": -0.12, "growth_for_these_limits": "the best for each doping"}, "structure": {"cell": {"a": 5.016, "c": 13.051}, "sites": [["Zn", "6a", 0, 0, 0], ["Ge", "6a", 0, 0, 0.2238], ["O", "18b", 0.0542, 0.345, 0.2967]], "relaxed_in": "r²SCAN", "starting_structure": "a calculated one from the Open Quantum Materials Database"}, "ground_state": {"method": "r²SCAN", "program": "our DFT code", "energy_above_hull_meV_per_atom": 81, "magnetic_order": "none"}, "notes_on_the_results": {"notes": ["Aligned by the mean electrostatic potential, HSE06's valence-band top lies 0.96 eV below r²SCAN's, and its conduction-band bottom 0.30 eV above r²SCAN's, whose gap is 2.42 eV with the supercell's settings. The chemical potentials are bounded by the crystal's competing phases, calculated in our DFT code with r²SCAN at 0 K, and by O₂ at 1000 K and 1 bar, with free energies from CODATA and the NIST-JANAF tables. Any lower form of its own formula is ignored. These energies put the crystal 81 meV per atom above its competing phases of other formulas, so it is taken as level with them, which narrows the chemical potentials' range or fixes them. No growth is in equilibrium with so unstable a crystal. Its own atoms' chemical potentials are on average 0.08 eV higher than those that are used, and one element's may be many times that, which could shift a limit either way.", "p-type limit: 1.80 eV, counted from the valence-band top into the gap. With the Fermi level there, Ge on Zn (2+) costs nothing. This is with chemical potentials, counted from the elements at 0 K, of −2.31 eV for Zn, −3.25 eV for Ge and −1.10 eV for O, in equilibrium with O₂ gas at 1000 K and 1 bar, solid GeO₂ from the Materials Project and solid Zn₂GeO₄ from Alexandria. The limit depends on how stable solid Zn₂GeO₄ really is, for which only a predicted structure was used.", "In that growth, with the Fermi level at the valence-band top, the formation energies, in the order in which the donors would pin it, are −3.59 eV for Ge on Zn (2+), −1.92 eV for the O vacancy (2+), −2.69 eV for interstitial Ge (4+), −2.88 eV for Ge on O (6+), −1.68 eV for Zn on O (4+), −0.43 eV for interstitial Zn (2+), −0.90 eV for Ge on O (5+, spin 1/2), −0.04 eV for Ge on O (4+), 0.28 eV for Zn on O (3+, spin 1/2), 0.40 eV for interstitial Ge (3+, spin 1/2), 2.17 eV for Ge on O (3+, spin 1/2), 1.83 eV for Zn on O (2+), 0.94 eV for the O vacancy (+, spin 1/2), 2.97 eV for interstitial Ge (2+), 4.21 eV for Ge on O (2+), 6.17 eV for O on Ge (2+, spin 2), 5.24 eV for Zn on O (+, spin 1/2) and 7.15 eV for O on Ge (+, spin 1/2). Ge on Zn (2+) has 6 O at 1.88 to 1.97 Å, where Zn had 6 O at 1.97 to 2.28 Å, and lies 0.3 Å off the site.", "n-type limit: −0.12 eV, counted from the conduction-band bottom into the gap, and so inside the band. Only with the Fermi level there would Zn on Ge (2−) cost nothing. In a gap this wide, the error in that edge leaves it open whether n-type doping is hindered. This is with chemical potentials, counted from the elements at 0 K, of −0.68 eV for Zn, 0.00 eV for Ge and −2.73 eV for O, in equilibrium with elemental Ge, solid GeO₂ from the Materials Project and solid Zn₂GeO₄ from Alexandria. The limit depends on how stable solid Zn₂GeO₄ really is, for which only a predicted structure was used.", "In that growth, with the Fermi level at the conduction-band bottom, the formation energies, in the order in which the acceptors would pin it, are 0.25 eV for Zn on Ge (2−), 0.56 eV for the Zn vacancy (2−), 2.72 eV for the Ge vacancy (4−), 4.24 eV for the Ge vacancy (3−, spin 1/2), 8.08 eV for O on Ge (4−), 4.90 eV for interstitial O (2−), 8.28 eV for O on Ge (3−, spin 1/2), 3.33 eV for Zn on Ge (−, spin 1/2), 6.75 eV for O on Zn (2−), 7.26 eV for Ge on O (2−), 9.41 eV for O on Ge (2−), 5.78 eV for interstitial O (−, spin 1/2), 6.59 eV for Ge on O (−, spin 1/2), 6.69 eV for O on Zn (−, spin 1/2) and 11.31 eV for O on Ge (−, spin 1/2). Where a defect costs more at a greater charge, by these energies it never takes that charge with the Fermi level in the gap. Zn on Ge (2−) has 6 O at 1.97 to 2.13 Å, where Ge had 6 O at 1.87 to 1.95 Å.", "HSE06 often falls short in a gap this wide. DD-RSH-CAM, a hybrid whose exact exchange follows the crystal's screening in r²SCAN, puts the band edges 5.0 eV apart, by our DFT code and without spin–orbit coupling. In oxides that is often 0.5 eV or more too wide. With its edges in place of HSE06's, the same defects would give a p-type limit of 2.85 eV and an n-type limit of 0.10 eV. In our tests on four oxides and nitrides, published n-type limits lay within about 0.2 eV of DD-RSH-CAM's, and three p-type ones between the two hybrids'.", "O on Zn (2+), O on Zn (+), O on Ge (4+) and O on Ge (3+) are left out, since each doesn't hold that charge here, and takes electrons from the valence band or from distant atoms. O on Zn (4−), O on Zn (3−), O on Ge (6−), O on Ge (5−), Zn on O (2−), Zn on O (−), Ge on O (4−) and Ge on O (3−) are left out, since each doesn't hold that charge here, and gives electrons to the conduction band or to distant atoms. Whether a defect holds a charge was tested only in PBEsol or r²SCAN, so a state that is left out might be held with the Fermi level between r²SCAN's band edge and HSE06's. The n-type limit lies beyond r²SCAN's own band edge, so such a state could pin the Fermi level sooner. A hole or an electron in a wide orbital that is made of a band's own states is taken to move with that band's edge from r²SCAN to HSE06. The formation energies above include that change, which is 0.96 eV for Zn on Ge (−, spin 1/2).", "The remaining notes are on the crystal's structure and ground state.", "Another structure of this formula, one from the Materials Project in space group R-3, lies 65 meV per atom below the crystal."]}, "run_times": {"this_property": ["Our DFT code, r²SCAN single point (10 atoms, 98 k-points): 5 s on 4 vCPUs (Intel Xeon 6975P-C).", "Our DFT code, HSE06 single point (10 atoms, 98 k-points): 15 s on 16 vCPUs (AMD EPYC).", "Our DFT code, r²SCAN single point with band energies (10 atoms, 6×6×6 k-mesh, bands at 4 k-points): 7 s on 4 vCPUs (AMD EPYC).", "Our DFT code, r²SCAN DFPT Γ-point phonons, permittivity and Born charges with their ground state (10 atoms, 162 k-points, further k-points of its own for the field's response): 2.2 min on 4 vCPUs (AMD EPYC 7R43).", "pydefect, finite-size charge corrections, 108 runs: 2 to 3 s each on 4 vCPUs, summing to 3.7 min.", "Our DFT code, r²SCAN DFPT permittivity and Born charges with their ground state (10 atoms, 162 k-points, further k-points of its own for the field's response): 9 s on 16 vCPUs (AMD EPYC).", "Our DFT code, RPA@r²SCAN dielectric matrix at one q-point with its ground state (10 atoms, 9 k-points, 851 empty bands, 150 eV screening cutoff): 18 s on 4 vCPUs (AMD EPYC).", "Our DFT code, DD-RSH-CAM single point (10 atoms, 98 k-points): 17 s on 16 vCPUs (AMD EPYC).", "Our DFT code, DD-RSH-CAM's screened stand-in single point with band energies (10 atoms, 98 k-points, bands at 1 k-point): 28 s on 16 vCPUs (AMD EPYC).", "Its runs, timed or not, include those on the perfect crystal, and any on an element, but not those behind its hull of competing phases."]}}